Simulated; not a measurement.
{"formula": "TaMnB", "space_group": "P-62m", "property": "relaxed structure and formation energy", "method": {"name": "r²SCAN", "program": "dft", "known_error": "On alloys and other crystals with few anions or none in our tests, it missed measured formation enthalpies by 0.05 eV per atom and volumes by 1.5% on average. Its competing phases and elements may have used any of our builds. Put on one zero, their energies agreed within 0.13 meV per atom in nine of ten, but about one magnetic run in fifty ended in another state."}, "notes": ["A learned potential took the relaxation's first steps, and DFT finished it. No distortion of lower symmetry was looked for, except any that an order of spins or orbitals brings, so the crystal may be unstable against one.", "The values with spin–orbit coupling rest on a further run, with no atom moved. All the others leave it out.", "The hull is built from a list of measured and predicted phases of these elements, in the same method. Most of those were relaxed by a learned potential and then loosely by DFT, which in a few left the potential's cell as it was.", "In our tests the cohesive energies of 22 transition metals missed by 0.4 eV per atom on average, and a compound carries its elements' errors in proportion.", "The states at the Fermi level are averaged over about 0.1 eV.", "A label such as B1 counts that element's sites, in the structure's order.", "The formation energy is relative to bcc Ta, antiferromagnetic δ-Mn (lower in r²SCAN than its usual form) and α-rhombohedral B."], "structure": {"cell": {"a": 6.098, "c": 3.055}, "sites": [["Ta", "3f", 0.408, 0, 0], ["Mn", "3g", 0.7538, 0, 0.5], ["B", "1a", 0, 0, 0], ["B", "2d", "1/3", "2/3", 0.5]], "relaxed_in": "r²SCAN", "before_relaxation": {"source": "a guess, made by putting other elements into another crystal's structure, and relaxing or resizing it with learned potentials", "space_group": "P-62m", "cell": {"a": 6.082, "c": 3.07}, "sites": [["Ta", "3f", 0.4079, 0, 0], ["Mn", "3g", 0.7544, 0, 0.5], ["B", "1a", 0, 0, 0], ["B", "2d", "1/3", "2/3", 0.5]]}}, "values": {"formation_energy_eV_per_atom": -0.571, "energy_above_hull_meV_per_atom": 19, "cohesive_energy_eV_per_atom": 6.36, "band_gap_eV": 0.0, "states_at_fermi_level_per_eV_per_atom": 0.35, "unenhanced_sommerfeld_coefficient_mJ_per_K2_per_mol_of_atoms": 0.83, "density_g_per_cm3": 12.49, "volume_Å3_per_atom": 10.93, "magnetic_order": "none", "formation_energy_with_spin_orbit_eV_per_atom": -0.573, "band_gap_with_spin_orbit_eV": 0.0, "states_at_fermi_level_with_spin_orbit_per_eV_per_atom": 0.36, "dimensions_of_bonding": 3, "is_polar": false, "nearest_neighbours_Å": {"Mn–B": 2.14, "Ta–B": 2.4}, "neighbours": {"Ta": "5 B (4 at 2.40 and 1 at 2.49 Å), 6 Mn (2 at 2.60 and 4 at 2.65 Å) and 6 Ta (2 at 3.05 and 4 at 3.20 Å)", "Mn": "4 B (2 at 2.14 and 2 at 2.34 Å), 4 Mn (2 at 2.60 and 2 at 3.05 Å) and 6 Ta (2 at 2.60 and 4 at 2.65 Å) [MnB₄ tetrahedron, angles 91 to 118°]", "B1": "6 Mn at 2.14 Å and 3 Ta at 2.49 Å [BMn₆Ta₃ tricapped trigonal prism]", "B2": "3 Mn at 2.34 Å and 6 Ta at 2.40 Å"}, "lowest_mixture_of_other_formulas": [{"formula": "TaB", "space_group": "Cmcm", "share_of_atoms": 0.667, "formation_energy_eV_per_atom": -0.884, "structure_is_from": "the Materials Project"}, {"formula": "Mn", "share_of_atoms": 0.333}], "energy_above_that_mixture_meV_per_atom": 19}, "notes_on_the_results": {"notes": ["Learned potentials relaxed some other structures of this formula and put them higher, and DFT didn't calculate them. The nearest is in space group Cmcm, and is estimated to lie about 95 meV per atom higher.", "The relaxed crystal is itself among the listed phases, one built by analogy with a form of TaFeB.", "This is the lowest state found from 15 collinear starts. With the two compared states relaxed and with the full k-points, this state lies 194 meV per Mn below parallel spins."]}, "run_times": {"relaxation_and_ground_state": ["The learned potential PET-OMat, first guess at the structure, which DFT may not use (9 atoms): 6 s on 4 vCPUs (AMD EPYC).", "r²SCAN single point, 12 runs: from 11 s (9 atoms, 432 k-points, light settings) to 37 s (18 atoms, 6×6×6 k-mesh, spin-polarised, light settings) on 4 vCPUs (AMD EPYC), summing to 4.4 min.", "r²SCAN single point, 8 runs (18 atoms, spin-polarised, light settings): from 16 s (198 k-points) to 32 s (216 k-points) on 16 vCPUs (AMD EPYC), summing to 3.0 min.", "r²SCAN relaxation (9 atoms, 432 k-points, 6 steps): 21 s on 4 vCPUs (AMD EPYC).", "r²SCAN relaxation, 3 runs (spin-polarised): from 15 s (9 atoms, 432 k-points, 7 steps) to 55 s (18 atoms, 180 k-points, 8 steps) on 16 vCPUs (AMD EPYC), summing to 2.0 min.", "r²SCAN single point with band energies (9 atoms, 637 k-points, bands at 200 k-points): 28 s on 4 vCPUs (AMD EPYC).", "r²SCAN single point with density of states (9 atoms, 250 k-points, 2,000-point k-mesh for the density of states): 20 s on 4 vCPUs (AMD EPYC).", "r²SCAN+SOC single point with density of states (9 atoms, 250 k-points, 2,000-point k-mesh for the density of states): 19 s on 16 vCPUs (AMD EPYC).", "Together these used 1.8 vCPU-hours."]}}